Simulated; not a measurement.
{"formula": "GeTe2O6", "space_group": "C2/c", "property": "Bader charges", "method": {"name": "r²SCAN, with Bader's analysis of the density", "program": "our DFT code", "known_error": "In our tests on over 100 crystals, our DFT code's and VASP's mean charges of an element differed by 0.01 e in the median, and by about 0.3 e at most, in perchlorates, where our DFT code's match a calculation with all the electrons."}, "notes": ["A Bader charge is not an oxidation state: in a salt it's usually smaller, and in an alloy it also counts how the atoms share the space.", "Our own script averages the atoms' charges, and gives any maximum of the density on a bond between two like atoms of a non-metal or metalloid to those atoms.", "The values leave out spin–orbit coupling.", "The remaining notes are on the crystal's structure and ground state.", "The gap in r²SCAN is typically 20 to 30% too narrow, by our tests."], "values": {"mean_charges_e": {"Ge": 2.5, "Te": 2.45, "O": -1.23}, "mean_basin_volumes_Å3": {"Ge": 8.2, "Te": 20.3, "O": 16.9}}, "structure": {"cell": {"a": 10.451, "b": 9.842, "c": 9.033, "beta": 124.97}, "sites": [["Ge", "4e", 0, 0.1969, 0.25], ["Te", "8f", 0.1618, 0.4714, 0.5273], ["O", "8f", 0.0858, 0.4884, 0.6714], ["O", "8f", 0.0966, 0.2872, 0.4555], ["O", "8f", 0.1415, 0.1005, 0.2534]], "relaxed_in": "r²SCAN", "starting_structure": "a calculated one from the Alexandria database"}, "ground_state": {"method": "r²SCAN", "program": "our DFT code", "energy_above_hull_meV_per_atom": 106, "magnetic_order": "none"}, "notes_on_the_results": {"notes": ["The basins leave out 21% of the cell, where the density is under 0.001 electrons per bohr³.", "The remaining notes are on the crystal's structure and ground state.", "The crystal lies 106 meV per atom above another structure of this formula, a measured one (COD 2017124) in space group P2_1/c."]}, "run_times": {"this_property": ["Our DFT code, r²SCAN single point with Bader charges (18 atoms, 96 k-points): 12 s on 16 vCPUs (AMD EPYC)."]}}